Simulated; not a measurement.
{"formula": "Pd7Ge2Te", "space_group": "I4/mmm", "property": "relaxed structure and formation energy", "method": {"name": "r²SCAN", "program": "dft", "known_error": "On alloys and other crystals with few anions or none in our tests, it missed measured formation enthalpies by 0.05 eV per atom and volumes by 1.5% on average. Its competing phases and elements may have used any of our builds. Put on one zero, their energies agreed within 0.13 meV per atom in nine of ten, but about one magnetic run in fifty ended in another state."}, "notes": ["A learned potential took the relaxation's first steps, and DFT finished it. No distortion of lower symmetry was looked for, except any that an order of spins or orbitals brings, so the crystal may be unstable against one.", "The values with spin–orbit coupling rest on a further run, with no atom moved. All the others leave it out.", "The hull is built from a list of measured and predicted phases of these elements, in the same method. Most of those were relaxed by a learned potential and then loosely by DFT, which in a few left the potential's cell as it was.", "In our tests the cohesive energies of 22 transition metals missed by 0.4 eV per atom on average, and a compound carries its elements' errors in proportion.", "The states at the Fermi level are averaged over about 0.1 eV.", "A label such as Pd1 counts that element's sites, in the structure's order.", "Our list of phases has no other structure of this formula, so none was compared."], "structure": {"cell": {"a": 4.046, "c": 20.213}, "sites": [["Pd", "2a", 0, 0, 0], ["Pd", "4d", 0, 0.5, 0.25], ["Pd", "8g", 0, 0.5, 0.105], ["Ge", "4e", 0, 0, 0.1752], ["Te", "2b", 0, 0, 0.5]], "relaxed_in": "r²SCAN", "before_relaxation": {"source": "a calculated one from the Alexandria database", "space_group": "I4/mmm", "cell": {"a": 4.079, "c": 20.39}, "sites": [["Pd", "2a", 0, 0, 0], ["Pd", "4d", 0, 0.5, 0.25], ["Pd", "8g", 0, 0.5, 0.1042], ["Ge", "4e", 0, 0, 0.1747], ["Te", "2b", 0, 0, 0.5]]}}, "values": {"formation_energy_eV_per_atom": -0.392, "energy_above_hull_meV_per_atom": 51, "cohesive_energy_eV_per_atom": 4.26, "band_gap_eV": 0.0, "states_at_fermi_level_per_eV_per_atom": 0.33, "unenhanced_sommerfeld_coefficient_mJ_per_K2_per_mol_of_atoms": 0.78, "density_g_per_cm3": 10.22, "volume_Å3_per_atom": 16.54, "magnetic_order": "none", "formation_energy_with_spin_orbit_eV_per_atom": -0.384, "band_gap_with_spin_orbit_eV": 0.0, "states_at_fermi_level_with_spin_orbit_per_eV_per_atom": 0.34, "dimensions_of_bonding": 3, "is_polar": false, "nearest_neighbours_Å": {"Pd–Ge": 2.47, "Pd–Te": 2.86}, "neighbours": {"Pd1": "4 Te at 2.86 Å and 8 Pd at 2.93 Å", "Pd2": "4 Ge at 2.52 Å and 6 Pd (4 at 2.86 and 2 at 2.93 Å)", "Pd3": "2 Ge at 2.47 Å (110° apart), 7 Pd (4 at 2.86 and 3 at 2.93 Å) and 2 Te at 2.93 Å", "Ge": "8 Pd (4 at 2.47 and 4 at 2.52 Å) [cube]", "Te": "12 Pd (4 at 2.86 and 8 at 2.93 Å) [TePd₁₂ cuboctahedron]"}, "lowest_mixture_of_other_formulas": [{"formula": "Pd21Ge8", "space_group": "I4_1/a", "share_of_atoms": 0.483, "formation_energy_eV_per_atom": -0.468, "structure_is_from": "the Materials Project"}, {"formula": "Pd3Ge", "space_group": "Pnma", "share_of_atoms": 0.267, "formation_energy_eV_per_atom": -0.439, "structure_is_by_analogy": true}, {"formula": "Pd3Te2", "space_group": "R32", "share_of_atoms": 0.25, "formation_energy_eV_per_atom": -0.398, "structure_is_from": "OQMD"}], "energy_above_that_mixture_meV_per_atom": 51}, "notes_on_the_results": {"notes": ["Through its 4 Te, Pd1 shares edges with 12 Pd, and corners with 20 Pd (Pd–Te–Pd 119 to 180°). Through its 2 Te, Pd3 shares edges with 3 Pd, and corners with 16 Pd (Pd–Te–Pd 58 to 180°). That count leaves out Ge.", "The formation energy is relative to fcc Pd (ferromagnetic in r²SCAN, unlike the real metal; the moments lower that metal by about 10 meV per Pd atom), diamond Ge and trigonal Te.", "No lower state came from starting with parallel spins."]}, "run_times": {"relaxation_and_ground_state": ["The learned potential PET-MAD, first guess at the structure, which DFT may not use (10 atoms): 10 s on 4 vCPUs (Intel Xeon).", "r²SCAN single point, 5 runs (10 atoms): from 8 s (243 k-points, light settings) to 45 s (576 k-points) on 4 vCPUs (AMD EPYC), summing to 92 s.", "r²SCAN relaxation (10 atoms, 243 k-points, 5 steps): 8 s on 16 vCPUs (AMD EPYC).", "r²SCAN single point with band energies (10 atoms, 256 k-points, bands at 157 k-points): 7 s on 16 vCPUs (AMD EPYC).", "r²SCAN single point with density of states (10 atoms, 147 k-points, 1,176-point k-mesh for the density of states): 17 s on 4 vCPUs (AMD EPYC).", "r²SCAN+SOC single point with density of states (10 atoms, 147 k-points, 1,176-point k-mesh for the density of states): 29 s on 16 vCPUs (Intel Xeon).", "Together these used 20 vCPU-minutes."]}}